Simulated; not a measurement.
{"formula": "BaPt3Cu2", "space_group": "P6/mmm", "property": "electron–phonon coupling and superconductivity", "method": {"name": "Harmonic phonons and their coupling to the electrons by linear response in PBEsol, with spin–orbit coupling, and then the isotropic Eliashberg equations, with an assumed μ* of 0.13, the conventional value (arXiv:cond-mat/9604124), which we take at the phonons' root mean square energy", "program": "dft", "known_error": "In our tests on 11 heavy superconductors it gave 0.4 to 3.4 times the measured transition temperatures, and typically 0.8 times."}, "notes": ["The mesh of phonons stands for a supercell 12 Å wide. The electrons' smearing of 0.4 eV, with which the phonons were calculated, can hide a weak charge-density wave. For the sums over the Fermi surface, the phonons and their coupling were interpolated onto a much denser mesh.", "A transition temperature of zero means that none was found down to 0.1 K.", "It's in PBEsol since we don't run r²SCAN's linear response with spin–orbit coupling."], "caution": "Some of these results are doubtful; see the notes after them.", "structure": {"cell": {"a": 5.518, "c": 4.102}, "sites": [["Ba", "1a", 0, 0, 0], ["Pt", "3g", 0.5, 0, 0.5], ["Cu", "2c", "1/3", "2/3", 0]], "relaxed_in": "r²SCAN", "starting_structure": "a calculated one from the Alexandria database"}, "values": {"electron_phonon_coupling_lambda": 0.24, "lambda_by_the_element_that_moves": {"Ba": 0.04, "Pt": 0.15, "Cu": 0.05}, "three_lowest_branches_share_of_lambda_percent": 29, "most_strongly_coupled_share_of_the_zone_that_gives_half_of_lambda_percent": 39, "superconducting_temperature_K": 0.0, "superconducting_temperature_at_other_mu_star_K": {"0.10": 0, "0.16": 0}, "superconducting_temperature_anisotropic_K": 0.0, "sommerfeld_coefficient_with_phonon_enhancement_mJ_per_K2_per_mol_of_formula_units": 8.2, "states_of_both_spins_at_fermi_level_per_eV_per_atom": 0.47, "plasma_energy_eV": 3.0, "root_mean_square_fermi_speed_1e6_m_per_s": 0.36, "coupling_weighted_logarithmic_mean_phonon_energy_meV": 11, "coupling_weighted_root_mean_square_phonon_energy_meV": 13, "lambda_times_mean_square_phonon_energy_meV2": 39, "phonon_energy_below_which_half_of_lambda_lies_meV": 11, "highest_phonon_energy_meV": 32}, "ground_state": {"method": "r²SCAN", "program": "dft", "energy_above_hull_meV_per_atom": 0, "magnetic_order": "none"}, "notes_on_the_results": {"notes": ["The values aren't for the structure given, but for the one to which it relaxes again in PBEsol without spin–orbit coupling, where its volume is 2.4% smaller.", "With an eighth of the points on the mesh for the Fermi surface, λ comes out 1% lower. The density of states on the mesh for the Fermi surface is 4% below the converged one, so λ is probably about as much too low. The figure that is given for the states at the Fermi level is the converged one, and not the mesh's. The phonons' own mesh wasn't refined. The phonons were calculated directly at none of the wavevectors that would double the primitive cell, so an instability there could be missed."]}, "run_times": {"this_property": ["PBEsol single point, 2 runs (6 atoms): 5 s (96 k-points) and 13 s (972 k-points) on 4 vCPUs (Intel Xeon).", "PBEsol relaxation (6 atoms, 441 k-points, 5 steps): 11 s on 4 vCPUs (Intel Xeon).", "PBEsol+SOC DFPT electron–phonon coupling with its ground state, Boltzmann resistivity and Eliashberg equations (6 atoms, 9×9×9 k-mesh, 3×3×3 q-mesh, 20×20×20 fine k- and q-mesh): 25 min on 60 vCPUs (Intel Xeon).", "Together these used 25 vCPU-hours."]}}